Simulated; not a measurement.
{"formula": "CdTe", "space_group": "F-43m", "property": "point defect", "of": {"defect": "Li on Cd's site"}, "method": {"name": "HSE06 supercell at one k-point, with the atoms relaxed from where r²SCAN+rVV10 left them after a search in PBEsol, and corrected for its size, with r²SCAN+rVV10's changes of energy in a larger supercell of 128 atoms", "program": "VASP 6.6.1, with our DFT code for the band gap and the permittivities, and pydefect 0.10.1 for the correction", "known_error": "Only two deep acceptors' levels were checked, which were 0.06 and 0.13 eV deeper than measured; those tests had no larger supercell and no relaxation in the hybrid."}, "notes": ["Charges from +1 to −1 were calculated, in a supercell of 54 atoms whose images lie 13.8 Å apart. There, at one mean-value k-point, away from Γ, VASP relaxed eight defect structures with PBEsol, and then, with r²SCAN+rVV10, the best at each charge that the defect held. A relaxation stops, often at its first step in the second functional, once it is predicted to gain under 4 meV more in the first or 8 meV in the second, and that gain is counted. One that runs out of steps may have up to 50 meV left. The size correction (after Kumagai and Oba) uses a static permittivity of 10.5.", "Only the nearest neighbours are listed, so longer bonds may be left out.", "A shallow level's depth isn't the hybrid's own, since the model takes its mass and permittivity from the study in r²SCAN.", "The remaining notes are on the crystal's structure and ground state.", "Without spin–orbit coupling, a narrow gap in r²SCAN+rVV10 of a compound of Sb, Te, Hg or Tl can be too wide as well as too narrow.", "With spin–orbit coupling a gap in r²SCAN+rVV10 is usually too narrow, so it needn't be nearer the real one than the gap without."], "caution": "Some of these results are doubtful; see the notes after them.", "structure": {"cell": {"a": 6.52}, "sites": [["Cd", "4a", 0, 0, 0], ["Te", "4c", 0.25, 0.25, 0.25]], "relaxed_in": "r²SCAN+rVV10", "starting_structure": "a measured one from the Crystallography Open Database"}, "values": {"host_band_gap_eV": 1.57, "stable_charges": [0, -1], "transition_levels": [{"charges": "0/-1", "above_valence_band_eV": 0.07, "below_conduction_band_eV": 1.5, "kind": "shallow acceptor"}]}, "measured": ["Measured on CdTe (F-43m): defect level above the valence band 57.8 meV (for Li, substitutional acceptor, photoluminescence).", "Measured on CdTe (F-43m): defect level above the valence band 0.05 eV (for Li, acceptor, substitutional on Cd site).", "Measured on CdTe (F-43m): defect level above the valence band 57.8 meV (for Li, acceptor, substitutional, photoluminescence).", "Measured on CdTe (F-43m): defect level above the valence band 58 meV, or 0.058 eV (for Li, shallow acceptor, Cd site).", "Measured on CdTe (F-43m): defect level above the valence band 0.058 eV (for Li, acceptor)."], "ground_state": {"method": "r²SCAN+rVV10", "program": "our DFT code", "energy_above_hull_meV_per_atom": 0, "magnetic_order": "none"}, "notes_on_the_results": {"notes": ["VASP then relaxed the perfect cell and three of the defect's structures in HSE06, on the same lattice but without dispersion forces. The perfect cell's atoms hardly moved. The valence-band top is the perfect cell's highest level, moved by r²SCAN's step from its k-point to the true top, and the gap of 1.6 eV is HSE06's by our DFT code. These values leave out spin–orbit coupling, which narrows the ground state's gap by 0.26 eV.", "With r²SCAN+rVV10, VASP also relaxed the states that are stable or nearly so in a larger supercell, of 128 atoms whose images lie 18.4 Å apart, and corrected them likewise. That changed their energies by 0.00 eV at −1. HSE06 wasn't run in that cell, and its energies at those charges are given the same changes.", "As the Fermi level rises through the gap, the defect's charge goes from 0 to −1. (0/−1) is shallow: no deeper state of its hole was found, and a hydrogen-like model with a calculated band mass of 0.6 free-electron masses binds it by roughly 0.075 eV. No positive state was found to be stable in the gap (though the crossing (+1/−1) lies only 0.01 eV inside the valence band).", "Counting from the valence-band top, the study from r²SCAN+rVV10's energies, in the same gap, has (0/−1) shallow, about 0.075 eV from the valence-band top by a hydrogen-like model.", "At a charge of −1, it has 4 Te at 2.73 Å, where Cd had 4 Te at 2.82 Å.", "At a charge of +1 it can rearrange, but the best such structure that was found misses being stable by 0.10 eV where it comes nearest: it has 4 Te at 2.62 to 2.79 Å, where Cd had 4 Te at 2.82 Å, and lies 0.7 Å off the site, and 2 Te atoms have moved 0.9 to 1.0 Å off their sites.", "In HSE06 some of the charge is in a band at a charge of 0, so that state is left out.", "The defect's own relaxation in HSE06 gained 0.02 eV at +1 and 0.00 eV at −1.", "These further numbers aren't settled. A state at a charge of 0 isn't counted, since some of the charge is in a band. If it is counted, then by HSE06's own states, at +1, 0 and −1, (0/−1) lies 0.17 eV above the valence-band top. The energy of so spread a hole depends on the cell. At its one k-point, the perfect crystal's highest filled level lies 0.06 eV below the valence-band top, and the hole gains up to 0.07 eV by exchange with itself."]}, "run_times": {"this_property": ["Our DFT code, r²SCAN single point, 2 runs (2 atoms): 2 s (5×5×5 k-mesh) and 3 s (8×8×8 k-mesh) on 4 vCPUs (Intel Xeon 6975P-C).", "Our DFT code, r²SCAN single point with band energies, 3 runs (2 atoms): from 3 s (7×7×7 k-mesh, bands at 4 k-points) to 5 s (5×5×5 k-mesh, bands at 2 k-points) on 4 vCPUs, summing to 12 s.", "Our DFT code, HSE06 single point (2 atoms, 6×6×6 k-mesh): 4 s on 16 vCPUs (AMD EPYC).", "Our DFT code, r²SCAN DFPT Γ-point phonons, permittivity and Born charges with their ground state (2 atoms, 7×7×7 k-mesh, 10×10×10 k-mesh for the density and further k-points of its own for the field's response): 36 s on 4 vCPUs (AMD EPYC).", "pydefect, finite-size charge corrections, 10 runs: 2 to 3 s each on 4 vCPUs, summing to 21 s.", "Its runs, timed or not, include those on the perfect crystal, and the semilocal search for the defect's structures."]}}